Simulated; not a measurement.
{"formula": "Ni8Pt6Al", "space_group": "P-1", "property": "magnetic ground state among collinear orders", "method": {"name": "r²SCAN", "program": "dft", "known_error": "On metals of V to Ni other than oxides and halides in our tests, it told rightly whether a magnet has a net moment or is an antiferromagnet in 82 of 96, made strong magnets' net moments 14% too large on average, and gave moments to 13 of 22 that have no magnetic order. Its competing phases and elements may have used any of our builds. Put on one zero, their energies agreed within 0.13 meV per atom in nine of ten, but about one magnetic run in fifty ended in another state."}, "notes": ["The moments are spins alone, and a site's is that within a sphere whose radius is about 0.4 of its atom's shortest bond.", "A label such as Ni1 counts that element's sites, in the structure's order.", "The values with spin–orbit coupling rest on a further run, with no atom moved and the spins started along c. All the others leave it out.", "Moments that are too large can reverse the polarisation's sign, as they do in iron.", "In our tests r²SCAN made most magnetic metals' net moments too large, a few by over half. A weak moment can be several times too large, and even a large one may not be real."], "caution": "Some of these results are doubtful; see the notes after them.", "values": {"magnetic_order": "ferromagnetic", "kind_of_order_is_decided_in_this_method": true, "net_moment_μB_per_formula_unit": 7.67, "magnetisation_T": 0.47, "site_moments_μB": {"Ni1": 0.85, "Ni2": 0.81, "Ni3": 0.85, "Ni4": 0.76, "Pt1": 0.29, "Pt2": 0.29, "Pt3": 0.31, "Al": -0.03}, "spin_polarisation_at_fermi_level_percent": -61, "with_spin_orbit": {"sizes_of_spin_moments_μB": {"Ni": 0.8, "Pt": 0.29}, "net_spin_moment_μB_per_formula_unit": 7.5}, "without_it_on_the_same_k_points": {"sizes_of_spin_moments_μB": {"Ni": 0.83, "Pt": 0.3}, "net_spin_moment_μB_per_formula_unit": 7.81}, "list_of_orders": [{"order": "parallel spins", "energy_meV_per_magnetic_atom": 0}, {"order": "spins opposed in none of the Ni1–Ni4 pairs at 2.59 Å, none of the Ni1–Ni1 pairs at 2.59 Å and all of the Ni4–Ni4 pairs at 2.59 Å", "energy_meV_per_magnetic_atom": 24}, {"order": "spins opposed in none of the Ni1–Ni4 pairs at 2.59 Å, all of the Ni1–Ni1 pairs at 2.59 Å and all of the Ni4–Ni4 pairs at 2.59 Å (no moment on Pt)", "energy_meV_per_magnetic_atom": 36}]}, "structure": {"cell": {"a": 4.588, "b": 6.887, "c": 6.926, "alpha": 95.65, "beta": 108.28, "gamma": 108.82}, "sites": [["Ni", "2i", 0.0603, 0.4679, 0.3316], ["Ni", "2i", 0.2762, 0.8621, 0.3335], ["Ni", "2i", 0.3314, 0.3338, 0.6651], ["Ni", "2i", 0.3932, 0.8012, -0.0006], ["Pt", "2i", 0.1379, 0.9435, 0.6754], ["Pt", "2i", 0.1932, 0.3935, 0.993], ["Pt", "2i", 0.4796, 0.2753, 0.3406], ["Al", "1a", 0, 0, 0]], "relaxed_in": "r²SCAN", "starting_structure": "a calculated one from the Alexandria database"}, "ground_state": {"method": "r²SCAN", "program": "dft", "energy_above_hull_meV_per_atom": 50}, "notes_on_the_results": {"notes": ["By their coarse meshes of k-points, the list's energies can be several meV off.", "The polarisation is averaged over about 0.1 eV, and is negative since it favours the minority spin.", "This is the lowest state found from 47 collinear starts. The list's distances and energies, per Ni, are from rougher runs with fewer k-points, on the structure relaxed from parallel spins. With the two compared states relaxed and with the full k-points, the best other state lies 23 meV per Ni higher. The list leaves out further states, from +38 up."]}}